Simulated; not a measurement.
{"formula": "Ga3AsTe3", "space_group": "Pmn2_1", "property": "refractive index and optical absorption", "method": {"name": "r²SCAN+rVV10 by independent particles, moved to HSE06's gap, without excitons, local fields, phonons or spin–orbit coupling", "program": "dft", "known_error": "In our tests on 54 crystals with direct gaps over 1.2 eV, it missed the refractive index measured below the gap by 3% on average, while Abbe numbers were about a quarter too high, and absorption near the edge was often only half the measured."}, "caution": "Some of these results are doubtful; see the notes after them.", "structure": {"cell": {"a": 4.104, "b": 16.534, "c": 5.875}, "sites": [["Ga", "2a", 0, 0.0555, 0], ["Ga", "2a", 0, 0.5689, 0.0201], ["Ga", "2a", 0, 0.8165, 0.0262], ["As", "2a", 0, 0.9399, 0.2608], ["Te", "2a", 0, 0.1911, 0.2392], ["Te", "2a", 0, 0.4283, 0.2334], ["Te", "2a", 0, 0.6917, 0.2842]], "relaxed_in": "r²SCAN+rVV10", "starting_structure": "a calculated one from the Alexandria database"}, "values": {"refractive_index_at_long_wavelengths": 3.19, "electronic_permittivity": 10.2, "refractive_index_at_589_nm": 3.75, "refractive_index_at_589_nm_by_polarisation": {"along a": 3.56, "along b": 3.77, "along c": 3.91}, "birefringence_at_long_wavelengths": 0.071, "birefringence_at_589_nm": 0.351, "abbe_number": null, "onset_of_direct_absorption_at_1_per_μm_eV": 1.25, "onset_above_band_gap_eV": 0.51, "onset_of_direct_absorption_at_10_per_μm_eV": 2.27, "direct_absorption_at_589_nm_per_μm": 4.8, "efficiency_of_an_ideal_solar_cell_0.5_μm_thick_by_direct_absorption_percent": 17.7}, "ground_state": {"method": "r²SCAN+rVV10", "program": "dft", "energy_above_hull_meV_per_atom": 17, "magnetic_order": "none"}, "notes_on_the_results": {"notes": ["Every transition is moved up by 0.39 eV, which makes the least direct gap 0.73 eV, as in HSE06. That is also its band gap.", "The transition across r²SCAN+rVV10's least direct gap, at Γ, is forbidden or nearly so: its Kane energy 2|p|²/m is under 0.01 eV. The first transition at that point whose mean Kane energy is 1 eV or more lies 0.93 eV higher.", "Direct absorption that is under 1 per μm, but can still matter in a thick piece, begins at the least direct gap of 0.73 eV.", "Some polarisation reaches 1 per μm at 0.83 eV, and at 1.71 eV all of them do, a spread of 0.89 eV. By axis, it is first reached at 0.83 eV along a, 1.71 eV along b and 1.42 eV along c. In between, the strongest absorption falls back to 1.9 per μm, at 1.20 eV.", "Up to 8 eV, the mean ε₂, smoothed by 0.1 eV, has a peak of 16 at 4.9 eV.", "Light of 589 nm lies above the direct gap, so the index there is the real part of a complex one, which we haven't tested and which can change fast with the wavelength. The mean index rises by 0.3061 from 656 to 486 nm, for an Abbe number of 9.0, which doesn't count, since the crystal absorbs at or near those wavelengths.", "Sunlight (AM1.5G) offers 58.7 mA/cm² above the band gap of 0.73 eV, of which a film 500 nm thick on a mirror, with no reflection at its front, absorbs 43.0. With only the radiative loss of a perfect absorber with that gap, a film's efficiency would be 17.7%. That is as uncertain as the absorption near the edge.", "The shift exceeds the gap that it corrects, so the strength of the absorption near the edge is uncertain. If p, d or f levels of Te form a band edge, spin–orbit coupling mixes them, which can brighten a weak or forbidden transition, though not one that parity forbids, and can shrink the spread between polarisations.", "The onsets share the error of HSE06's gap. In our tests on 27 semiconductors to which it gave under 1 eV, HSE06 missed the measured gap by 0.2 eV on average.", "The remaining notes are on the crystal's structure and ground state.", "Learned potentials relaxed some other structures of this formula and put them higher, and DFT didn't calculate them, so one may still be lower.", "In r²SCAN+rVV10, a gap as narrow as this crystal's is often half the real one, or less."]}, "run_times": {"this_property": ["HSE06 single point with band energies (14 atoms, 50 k-points, bands at 7 k-points): 36 s on 32 vCPUs (AMD EPYC).", "r²SCAN+rVV10 single point with independent-particle optics (14 atoms, 100 k-points, 50-point k-mesh for the optics, 173 bands, k·p interpolation between the k-points): 2.5 min on 4 vCPUs (AMD EPYC).", "r²SCAN+rVV10 single point with independent-particle optics (14 atoms, 100 k-points, 1 k-point for the optics, 19 empty bands): 1.7 min on 4 vCPUs (AMD EPYC).", "Together these used 36 vCPU-minutes."]}}